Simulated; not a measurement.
{"step": "SiH2Cl2* → SiH2Cl* + Cl*", "covered_by": "CH2CHCH2*, 4 in the cell, or 2.5 a nm²", "face": "IrSi(011)", "about": "Part of a network of reactions for the thermal atomic layer deposition of IrSi on itself. The slab was cut from the crystal at rev-vdW-DF2's lattice (a = 5.556, b = 3.295, c = 6.265 Å), and is 7.4 Å thick, with its lowest 50% of atoms held and Si outermost. In rev-vdW-DF2 it had the lowest surface energy, by only 1 to 3%, of 38 endings of 9 low-index faces that aren't polar, each in its smallest cell, at chemical potentials midway between those of the film's equilibria with its two neighbouring solids. In rev-vdW-DF2's tests of this slab with Cl, CO and an adatom, a finer k-mesh than the energies' moved an energy of adsorption by up to 0.03 eV (1.6%), and more held layers by 0.07 eV (4.1%), where the percentages are of those energies' mean size.", "method": "Plane-wave PAW DFT in our DFT code. rev-vdW-DF2 made the structures and vibrations, from starts that learned potentials proposed, and r²SCAN+rVV10, optB88-vdW and RPBE are single points on those structures. optB88-vdW is close kin to rev-vdW-DF2, so their agreement shows little. RPBE has no dispersion, so it binds large fragments too weakly, to the slab and to each other. A star marks what is adsorbed. Energies are electronic, with no zero-point energy unless they say so. PET-MAD ran with D3 dispersion. The slab is Ir48Si48, with its lowest 48 atoms held, in a cell of 1.57 nm² by 25 Å, with a dipole correction. Its k-mesh is 2×2 shifted for structures and 2×2 shifted for energies, which are extrapolated from a Gaussian smearing of 0.2 eV. Each energy had a search for lower electronic states. rev-vdW-DF2's also tested for a magnet, and the other methods have spin only where it found one. In a bond or a structure the slab's atoms are marked (s) and the layer's (l), and z is from the slab's highest atom under the layer alone. Atoms count as bonded within 1.22 times the sum of their covalent radii plus 0.1 Å, and hollows of different stacking aren't told apart. Wavenumbers are with the slab held still, so by the reduced mass the stretch of a bond to one of its atoms is too low, by up to about half where that atom is much the lighter. The layer is held still too, so the stretch of a heavy atom's bond to one of its light atoms can be several times too low. The layer's copies are spectators, and whatever the equation names is added to them. Every structure has that same count, which stay whole on the slab but are arranged anew, and its energy is taken against the layer alone, as its own search arranged it, which needn't be the lowest way. What is added can squeeze the spectators into the rest of a small cell, which can cost more than on a wide face at this coverage. Only a metal atom that is added, bare or in a complex, may bond to spectators, and not if one of its ligands is their like. Any other bond to one counts as another species, and so as another step. Whether such a layer would form, or last at a process's temperature, isn't tested here. Each reactant and product is at its lowest found, in a cell of its own with the whole layer. But SiH2Cl2* was sought by landing the free molecule, so a lower form may lie behind a barrier. A path may pass through such a form, and the values still count from the given one.", "the_layer_alone_in_rev-vdW-DF2": {"copies_by_their_bonds": {"C to 1 Ir; C to 1 Si (×2)": 4}}, "search": "The learned potential PET-MAD began 18 scans and 40 guesses with the bonds half made, tried tops in 80 further arrangements of the spectators, and refined the lowest. DFT tried 1 of its lowest paths, and a lower one may exist. Moves between sites, of the spectators too, are taken to be faster than the step.", "known_errors": ["Against 15 barriers of small molecules on Ru, Rh, Ir and NiAl, derived from measurements (three are those of functionals that match molecular beams, one of them RPBE), the mean absolute error was 0.41 eV (46% of the mean size) in rev-vdW-DF2, 0.50 (55%) in r²SCAN+rVV10, 0.35 (39%) in optB88-vdW and 0.16 (18%) in RPBE. On average rev-vdW-DF2 put the 7 from the gas 0.56 eV (77%) too low, the 5 splittings on the surface 0.29 eV (31%) too low and the 3 recombinations 0.28 eV (22%) too high. In rev-vdW-DF2, 29 differences between them of over 0.2 eV (0.87 on average) were 58% off, and 86% had the right sign. So rev-vdW-DF2 missed our pass mark (0.2 eV and 25%, with differences under 50% off and 85% right in sign). RPBE met it. Trends between faces are barely tested. No measured case had a halogen, a precursor or a large ligand, or was on Mo or a silicide.", "That check is of clean faces. Among spectators only two values were checked, water's binding among O on Ru and CO's barrier to burning among O on Rh (with 0.44 of a layer, against the measured 0.5), and the mean absolute error was 0.18 eV (20% of the mean size) in rev-vdW-DF2, 0.33 (37%) in r²SCAN+rVV10, 0.18 (21%) in optB88-vdW and 0.27 (30%) in RPBE. These are too few for a pass.", "A lower arrangement may exist. A fragment that is no step's reactant has seldom had such a start.", "Of 161 random states and tops on covered faces, a search twice as long from another seed found one lower by over 0.1 eV for 29 (18%), by 1.12 eV at most, and only a higher one for 25. It found one for 1 of the 2 that had none.", "In 14 random cases with no spin in the narrower cells, VASP's r²SCAN+rVV10 gave the saddles' heights over their two ends within 0.008 eV of this program's on average (1.0% of their mean size), and 0.04 eV at worst."], "outcome": "The top is a saddle that was converged on DFT's forces, with a negative curvature along its mode. DFT relaxations from its two sides gave the structures before and after it. Those could stop at 0.05 eV/Å, so either may be a shelf and no true minimum. It's the highest point of a path of several stages, not all of which DFT followed. The reactants are still whole on both sides of this saddle, so it only changes how they're bound. ", "top_above_the_reactants_eV": {"covered": {"r²SCAN+rVV10": 0.38, "optB88-vdW": 0.53, "RPBE": 1.16}, "clean": {"rev-vdW-DF2": 0.02, "r²SCAN+rVV10": 0.03, "optB88-vdW": 0.01, "RPBE": -0.01}}, "top_above_the_free_molecule_eV": {"covered": {"r²SCAN+rVV10": -0.01, "optB88-vdW": 0.04, "RPBE": 1.39, "signs": "too near zero to tell"}, "clean": {"rev-vdW-DF2": -0.42, "RPBE": 0.23}}, "top_above_the_products_eV": {"covered": {"r²SCAN+rVV10": 2.04, "optB88-vdW": 2.06, "RPBE": 2.08}, "clean": {"rev-vdW-DF2": 1.79, "r²SCAN+rVV10": 2.09, "optB88-vdW": 1.6, "RPBE": 1.55}}, "reaction_energy_eV": {"covered": {"rev-vdW-DF2": -1.54, "r²SCAN+rVV10": -1.66, "optB88-vdW": -1.53, "RPBE": -0.92, "range": "0.74 eV, 52% of their mean size (0.13 eV without RPBE)", "signs": "agree"}, "clean": {"rev-vdW-DF2": -1.77, "r²SCAN+rVV10": -2.05, "optB88-vdW": -1.59, "RPBE": -1.56}}, "rise_of_the_top_from_the_clean_face_eV": {"r²SCAN+rVV10": 0.46, "optB88-vdW": 0.52, "RPBE": 1.16, "signs": "agree"}, "rates": {"about": "By transition-state theory, at kT/h over the highest in free energy of the top and the two sides, with no tunnelling, diffusion or count of equivalent paths. Where two fragments meet, a constant is per site, and is to be multiplied by both coverages. The adsorbate's atoms vibrate harmonically on a rigid slab, with imaginary modes and those under 50 cm⁻¹ raised to that, which understates the entropy of what is loosely bound. They leave out the layer's own vibrations and the entropy of its arrangements.", "°C": [200, 300, 400], "forward": {"rev-vdW-DF2_zero_point_change_to_the_top_eV": -0.02, "rev-vdW-DF2_prefactor_over_the_top_at_300_°C_per_s": "1.4e+11", "log10_rate_constant_per_s": {"rev-vdW-DF2": [6.9, 7.6, 8.1], "r²SCAN+rVV10": [7.4, 8.0, 8.5], "optB88-vdW": [5.8, 6.7, 7.4], "RPBE": [-1.0, 1.2, 2.6], "range": [8.4, 6.8, 5.9], "range_without_RPBE": [1.6, 1.3, 1.1]}}, "backward": {"rev-vdW-DF2_zero_point_change_to_the_top_eV": 0.01, "rev-vdW-DF2_prefactor_over_the_top_at_300_°C_per_s": "4.1e+12", "log10_rate_constant_per_s": {"rev-vdW-DF2": [-8.5, -4.8, -2.2], "r²SCAN+rVV10": [-9.2, -5.4, -2.7], "optB88-vdW": [-9.4, -5.6, -2.9], "RPBE": [-9.7, -5.8, -3.0], "range": [1.2, 1.0, 0.8], "range_without_RPBE": [0.9, 0.8, 0.7]}}, "from_the_gas": {"about": "Of an ideal gas that is trapped at every collision, and then either leaves or takes this step, on 15 sites a nm². It assumes a free way to where the path begins, which may be a ready hole in the layer, so the real chance may be orders of magnitude lower.", "collisions_per_site_and_s_at_10_Pa": [8000.0, 7300.0, 6700.0], "log10_chance_per_collision_if_the_way_in_is_free": {"rev-vdW-DF2": [-5.5, -5.2, -5.0], "r²SCAN+rVV10": [-4.7, -4.6, -4.5], "optB88-vdW": [-5.3, -5.1, -4.9], "RPBE": [-19.7, -17.0, -15.0], "range": [15.0, 12.4, 10.5], "range_without_RPBE": [0.8, 0.6, 0.5]}}}, "in_rev-vdW-DF2": {"apart": {"SiH2Cl2*": "it lies clear of the slab", "Cl*": "Cl to 1 Si", "SiH2Cl*": "Si to 2 Ir; H to 1 Ir"}, "along_the_path": {"before": {"eV_against_the_top_on_the_structures_mesh": -0.38, "parting_Si2–Cl5_Å": 2.06, "bonded": "it lies clear of the slab"}, "top": {"eV_against_the_top_on_the_structures_mesh": 0.0, "parting_Si2–Cl5_Å": 2.12, "bonded": "Si to 1 Ir; H to 1 Ir"}, "after": {"eV_against_the_top_on_the_structures_mesh": -0.37, "parting_Si2–Cl5_Å": 2.21, "bonded": "Si to 2 Ir; H to 1 Ir"}}, "at_the_top": {"bonds_to_the_slab_Å": {"Si2–Ir(s)": [2.91], "H3–Ir(s)": [1.78]}, "own_bonds_Å": {"Cl1–Si2": 2.07, "Si2–H3": 1.58, "Si2–H4": 1.47, "Si2–Cl5": 2.12}, "bader_charge_e": -0.07, "bader_charges_e": {"Cl1": -0.74, "Si2": 2.54, "H3": -0.51, "H4": -0.63, "Cl5": -0.73}, "work_function_eV": {"the_layer_alone": 4.29, "with_it": 4.6}, "wavenumbers_cm-1": "77i 45 71 103 112 193 217 415 463 498 680 722 1266 1532 2250", "to_the_nearest_spectators_Å": ["H4–C(l) 2.49", "Cl1–H(l) 2.62", "Cl1–H(l) 2.71"]}}, "notes": ["The clean face's top is no saddle.", "In RPBE the reactant lies above the free molecule at this structure, so barriers and rates from that state mean little there."], "doubts": ["Some of these results are doubtful; see the notes after them."], "notes_on_the_results": {"doubts": ["In rev-vdW-DF2 1 of 5 starts of SiH2Cl2* on the clean face didn't stay as they were. The lowest of those became SiHCl* + Cl* + H*, 1.90 eV below the given state, which may be short-lived."]}, "run_times": ["a search for a fragment's layers with the learned potential PET-MAD (208 atoms): 10,047 s on 16 vCPUs (AMD EPYC).", "anneals by molecular dynamics, and relaxations with a learned potential, and not DFT (128 atoms): 137 s on one shared H100.", "relaxations with a learned potential, and not DFT (128 atoms): 2 s on one shared H100.", "rev-vdW-DF2 relaxation of a slab in our DFT code, 5 runs (128 atoms): 119 to 173 s each on 16 vCPUs (AMD EPYC, Intel Xeon).", "rev-vdW-DF2 single point on a slab in our DFT code, with a search for lower electronic states, 3 runs (128 to 133 atoms): 147 to 448 s each on 16 vCPUs (AMD EPYC, Intel Xeon).", "a search for a fragment's poses with the learned potential PET-MAD (101 atoms): 698 s on 16 vCPUs (AMD EPYC).", "a search for a step's saddles with the learned potential PET-MAD, 3 runs (101 to 133 atoms): 1,164 to 3,930 s each on 16 vCPUs (AMD EPYC, Intel Xeon).", "a search for a fragment's poses among spectators with the learned potential PET-MAD (133 atoms): 652 s on 16 vCPUs (AMD EPYC).", "rev-vdW-DF2 search for a saddle and its ends in our DFT code, with the learned potential PET-MAD choosing the steps, 3 runs (133 atoms): 609 to 9,474 s each on 16 vCPUs (AMD EPYC, Intel Xeon).", "r²SCAN+rVV10 single point on a slab in our DFT code, with a search for lower electronic states, 2 runs (128 to 133 atoms): 257 to 303 s each on 16 vCPUs (AMD EPYC, Intel Xeon).", "optB88-vdW single point on a slab in our DFT code, with a search for lower electronic states, 2 runs (128 to 133 atoms): 58 to 174 s each on 16 vCPUs (AMD EPYC, Intel Xeon).", "RPBE single point on a slab in our DFT code, with a search for lower electronic states, 2 runs (128 to 133 atoms): 38 to 95 s each on 16 vCPUs (AMD EPYC, Intel Xeon).", "rev-vdW-DF2 force constants of an adsorbate by finite differences in our DFT code (133 atoms): 896 s on 16 vCPUs (Intel Xeon)."]}